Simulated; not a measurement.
{"title": "an adsorbed AlCl₂ taking Cl from the terrace, and leaving as AlCl₃, on NiAl(110) with 4 Cl on the cell's terrace", "sort": "a metal adatom's uptake of a ligand, and its desorption", "process": "chemical etching, by neutral molecules or atoms in a vacuum, with no ions, light or solvent", "equation": "*AlCl₂ + *Cl → AlCl₃(g)", "notation": "A star marks an atom or group that is bound to the metal, and (g) one molecule in the gas. The adatom is written with every ligand that touches it, whether or not that also touches the terrace.", "surface": "NiAl(110), with one Al adatom as *AlCl₂, and 4 further Cl on the terrace in each cell (4.3 per nm²). A learned potential relaxed 240 arrangements, and DFT 3 of the lowest that have just those ligands on the adatom, a further Cl near it and a whole terrace. The lowest that kept those ligands and the terrace in DFT began the search for paths. But the energies count from a form that r²SCAN+rVV10 puts about 0.13 eV lower. It came from a later check, which compared the minima that DFT had already met with any new ones that a learned potential proposed and DFT relaxed, with the further Cl at any distance. Another may be lower still.", "series": [{"series": "A metal's adatom takes a ligand from the terrace and desorbs (the element that it takes: Cl; the atoms of that element that it already has: 2; its other ligands, which are O atoms: 0; the atoms of that element on the cell's terrace: 4)", "what_changes": "the metal and its face", "here": "Al on NiAl(110)"}, {"series": "A metal's adatom takes a ligand from the terrace and desorbs (the metal and its face: Al on NiAl(110); the atoms of that element that it already has: 2; its other ligands, which are O atoms: 0; the atoms of that element on the cell's terrace: 4)", "what_changes": "the element that it takes", "here": "Cl"}, {"series": "A metal's adatom takes a ligand from the terrace and desorbs (the metal and its face: Al on NiAl(110); the element that it takes: Cl; its other ligands, which are O atoms: 0; the atoms of that element on the cell's terrace: 4)", "what_changes": "the atoms of that element that it already has", "here": 2}, {"series": "A metal's adatom takes a ligand from the terrace and desorbs (the metal and its face: Al on NiAl(110); the element that it takes: Cl; the atoms of that element that it already has: 2; its other ligands, which are O atoms: 0)", "what_changes": "the atoms of that element on the cell's terrace", "here": 4}], "method": {"slab": "The slab was cut from the bulk crystal, with 4 atomic layers. The lowest 2 are held at the bulk's places. For this record DFT relaxed all but the 32 held atoms of the slab's 71 (Al₃₃Ni₃₂Cl₆), in a periodic cell of 11.43 by 9.90 Å at 125° (0.92 nm²) that is 22.5 Å high.", "dft": "Plane-wave PAW DFT, with a cutoff of 510 eV (around which the plane waves fade out), a 3×3 mesh of k-points centred on Γ, Gaussian smearing of 0.2 eV and a dipole correction. Each gas is one molecule in a box, at the same cutoff. Structures were converged on r²SCAN+rVV10's own forces, to 0.03 eV/Å unless a doubt says otherwise, by our optimiser, in which a learned potential only chooses the next point. Each energy is then a single point with a search for lower electronic states, magnetic ones included. The values in rev-vdW-DF2 and RPBE are such single points on r²SCAN+rVV10's structures, and not those methods' own minima or saddles. RPBE has no dispersion term, so can put a state that dispersion binds, as it does a large adsorbed molecule, far too high.", "search": "Paths were searched with the potential PET-MAD (PET-MAD-S 1.6, learned from r²SCAN without spin), with D3(BJ) added. From 4 choices of reacting atoms it relaxed 378 poses with the bonds half made, tried to climb from 12 of them to saddles, and drove the bonds from 40 other starts, and found 52 paths, repeats included. The choices were of these sorts: with Cl pulled along the terrace; with Cl pulled off the terrace. 5 of the lowest paths were then tried in DFT. Each saddle has a negative curvature in DFT, and was followed down on both sides. A lower path, or another reaction altogether, may exist. Beside those counts, a second search from 48 new starts, with another learned potential, offered DFT two further paths. The path from those searches leaves out a move of over 1 Å on the terrace. So a learned potential tried 254 hops, turns and uptakes, in search of a whole route, with any minima that the terrace's symmetry or an exchange of like atoms relates taken as one. DFT sized 1 route, by a few steps of relaxation at new minima, and across the proposed modes of new saddles. The record gives the best that DFT then followed, with each saddle converged and followed down on both sides. Not every saddle's vibrations were calculated, and at those without, only a few directions were tested for a second negative curvature.", "zero_point_terms": "They are harmonic, from the vibrations of 9 atoms at and around the reacting bonds, with all the others held.", "warnings": "The optimiser's points go through the program's interface for dynamics, which can warn of a trajectory's energy whenever the search jumps to an unrelated structure. A real change of electronic state at a given structure shows against its single point, and is then listed as a doubt."}, "known_errors": ["This sort of step hasn't been checked against measurements. In a related check of 14 measured bonds of H, O, Cl and I atoms to metals, r²SCAN+rVV10 overbound by a mean 12% (28% in the four with a halogen), where RPBE erred by 5%.", "In 25 such steps whose site and path were searched again, from other seeds and harder, the barrier moved by a mean 0.09 eV (16%). It fell by 0.1 to 0.2 eV in four, and rose by 0.1 to 0.5 eV in six. ", "Energies are electronic ones, extrapolated to no smearing, with no zero-point, thermal or entropy terms and no spin–orbit coupling. They hold for this slab and coverage, and the slab's size wasn't varied for this case.", "The adatom stands for one that a step edge, an ion or earlier etching has supplied, and the cost of making it isn't included. Real metals often etch through a thicker reacted layer, or as dimers and trimers, which weren't calculated."], "reacting_bonds": {"mechanism_searched": "The adatom binds one more Cl, which may also stay bound to the terrace. The path ends at the adsorbed AlCl₃, if that has a minimum, and the desorption is then given only as an energy.", "bonds_to_form": ["Al65–Cl69"], "bonds_free_to_break_or_stay": ["Ni55–Cl69", "Al61–Cl69", "Al63–Cl69"]}, "outcome": "6 saddles were found on the path. The step's largest rise is from the surface before the step to the products apart. At the path's end the new ligand is on 1 terrace atom.", "values": [{"quantity": "barrier", "definition": "The energy of saddle 6 less that of the surface before the step. It's the path's largest rise from a minimum to a later saddle.", "eV": {"r²SCAN+rVV10": 0.4, "rev-vdW-DF2": 0.42, "RPBE": 0.43}, "agreement": "The slab's 2 methods with dispersion span 0.02 eV, or 5% of r²SCAN+rVV10's value.", "zero_point_term_to_add_eV": {"r²SCAN+rVV10": -0.01}}, {"quantity": "reverse barrier", "definition": "The energy of saddle 6 less that of the path's end. It's the largest such rise on the way back from the path's end, from a minimum that has the new bond, and before any clearly lower one that lacks it.", "eV": {"r²SCAN+rVV10": 0.28, "rev-vdW-DF2": 0.27, "RPBE": 0.29}, "agreement": "The slab's 2 methods with dispersion span 0.01 eV, or 4% of r²SCAN+rVV10's value.", "zero_point_term_to_add_eV": {"r²SCAN+rVV10": -0.01}}, {"quantity": "largest rise", "definition": "Each method's own largest rise from one state to a later one, between the reactants and the products, among the states that it calculated. In r²SCAN+rVV10 it's from the surface before the step to the products apart.", "eV": {"r²SCAN+rVV10": 2.13, "rev-vdW-DF2": 1.91, "RPBE": 0.73}, "agreement": "The slab's 2 methods with dispersion span 0.22 eV, or 10% of r²SCAN+rVV10's value.", "zero_point_term_to_add_eV": {"r²SCAN+rVV10": -0.02}}, {"quantity": "reaction energy", "definition": "The energy of the products apart less that of the surface before the step. It's negative where the step releases energy. The surface after is the lowest of 6 relaxed forms.", "eV": {"r²SCAN+rVV10": 2.13, "rev-vdW-DF2": 1.91, "RPBE": 0.73}, "agreement": "The slab's 2 methods with dispersion agree on the sign, and span 0.22 eV, or 10% of r²SCAN+rVV10's value. RPBE, without dispersion, has the same sign as r²SCAN+rVV10.", "zero_point_term_to_add_eV": {"r²SCAN+rVV10": -0.02}}, {"quantity": "reaction energy before anything leaves", "definition": "The energy of the path's end less that of the surface before the step. The path's end may not be the adsorbed product's lowest form.", "eV": {"r²SCAN+rVV10": 0.12, "rev-vdW-DF2": 0.15, "RPBE": 0.13}, "agreement": "The slab's 2 methods with dispersion agree on the sign, and span 0.03 eV, or 25% of r²SCAN+rVV10's value. RPBE, without dispersion, has the same sign as r²SCAN+rVV10.", "zero_point_term_to_add_eV": {"r²SCAN+rVV10": 0.01}}, {"quantity": "desorption energy of what leaves", "definition": "The energy of the products apart less that of the path's end. It includes the surface's relaxation afterwards, and no barrier to it was searched for. The path's end may not be the adsorbed product's lowest form.", "eV": {"r²SCAN+rVV10": 2.01, "rev-vdW-DF2": 1.77, "RPBE": 0.6}, "agreement": "The slab's 2 methods with dispersion agree on the sign, and span 0.24 eV, or 12% of r²SCAN+rVV10's value. RPBE, without dispersion, has the same sign as r²SCAN+rVV10.", "zero_point_term_to_add_eV": {"r²SCAN+rVV10": -0.02}}, {"quantity": "reaction energy to the lowest adsorbed product found", "definition": "The energy of the lowest adsorbed product found, less that of the surface before the step. It came from a later check, which compared the minima that DFT had already met with any new ones that a learned potential proposed and DFT relaxed. No path to it is given. In it the adatom is on 1 terrace atom, and has Cl at 2.12 Å (clear of the terrace), Cl at 2.26 Å (on 1 terrace atom) and Cl at 2.26 Å (on 1 terrace atom).", "eV": {"r²SCAN+rVV10": -0.03, "rev-vdW-DF2": -0.08, "RPBE": -0.16}, "agreement": "The slab's 2 methods with dispersion agree on the sign, and span 0.05 eV."}, {"quantity": "desorption energy from the lowest adsorbed product found", "definition": "The energy of the products apart less that of this adsorbed product. No barrier to it was searched for.", "eV": {"r²SCAN+rVV10": 2.15, "rev-vdW-DF2": 1.99, "RPBE": 0.89}, "agreement": "The slab's 2 methods with dispersion agree on the sign, and span 0.16 eV, or 7% of r²SCAN+rVV10's value. RPBE, without dispersion, has the same sign as r²SCAN+rVV10."}], "rate_constants": {"about": "log₁₀ of rates in s⁻¹ over one saddle at one site, by harmonic transition-state theory. Each takes its method's energies, and r²SCAN+rVV10's quantum vibrations of the atoms that the zero-point terms cover, with those under 50 cm⁻¹ raised to that. The spread is that of the methods with dispersion. It isn't the whole error, since tunnelling, other paths, anharmonic motion and the other atoms' entropy are left out. None is given where a barrier is too low for the theory, or from a molecule that the method binds by under 3kT. They haven't been checked against measurements, and aren't rates of growth or etching.", "tables": [{"of": "From the surface before the step over saddle 6. The products lie above this saddle, so the whole step can be far slower.", "rates": [{"celsius": 25, "log10_per_second": {"r²SCAN+rVV10": 5.8, "rev-vdW-DF2": 5.5, "RPBE": 5.3}, "spread_in_decades": 0.3}, {"celsius": 250, "log10_per_second": {"r²SCAN+rVV10": 8.7, "rev-vdW-DF2": 8.6, "RPBE": 8.5}, "spread_in_decades": 0.1}, {"celsius": 600, "log10_per_second": {"r²SCAN+rVV10": 10.3, "rev-vdW-DF2": 10.2, "RPBE": 10.1}, "spread_in_decades": 0.1}]}, {"of": "Backwards from the path's end over saddle 6.", "rates": [{"celsius": 25, "log10_per_second": {"r²SCAN+rVV10": 8.2, "rev-vdW-DF2": 8.4, "RPBE": 8.0}, "spread_in_decades": 0.2}, {"celsius": 250, "log10_per_second": {"r²SCAN+rVV10": 10.2, "rev-vdW-DF2": 10.4, "RPBE": 10.1}, "spread_in_decades": 0.2}, {"celsius": 600, "log10_per_second": {"r²SCAN+rVV10": 11.3, "rev-vdW-DF2": 11.4, "RPBE": 11.2}, "spread_in_decades": 0.1}]}]}, "notes": ["In the surface after the step the other adsorbed Cl atoms are in the lowest arrangement that was relaxed for this record, so the energies to the gas include their rearranging."], "states": {"about": "All of these are r²SCAN+rVV10's, unless a key names another method. An atom's number is its place in the cell, and a bonded neighbour is any atom within about 1.3 times the sum of the covalent radii, which at a saddle can be a mere contact. Energies count from the surface before the step, with any arriving gas far away. An imaginary wavenumber is from DFT's curvature along a direction that the optimiser's model gave, so its size is a lower limit. Where a molecule has no bound empty level, its LUMO is a state of its box. A d band's centre is taken from 10 eV below the Fermi level to 5 eV above. The dipole is the whole cell's, and is positive where its positive end is on top.", "in_order": [{"state": "the surface before the step", "is": "a minimum", "energy_eV": 0.0, "lengths_Å": {"Al65–Cl69": 4.95, "Ni55–Cl69": 3.56, "Al61–Cl69": 2.61, "Al63–Cl69": 2.35}, "bonded_neighbours_Å": {"Ni55": "Al45 2.33, Al47 2.35, Al61 2.43, Al60 2.43, Al62 2.46, Al63 2.46, Ni34 2.69, Ni39 2.69", "Al61": "Ni53 2.43, Ni55 2.43, Ni40 2.53, Ni34 2.53, Ni50 2.54, Ni56 2.54, Cl69 2.61, Cl68 2.61, Al63 2.90, Al59 2.90, Al45 2.92, Al48 2.94", "Al63": "Cl69 2.35, Ni49 2.43, Ni55 2.46, Ni36 2.52, Ni52 2.53, Ni34 2.55, Ni50 2.58, Al57 2.82, Al47 2.90, Al61 2.90, Al42 3.01", "Al65": "Cl66 2.11, Cl67 2.20, Ni51 2.42, Ni49 2.42, Al64 2.76, Al57 2.79", "Cl69": "Ni50 2.35, Al63 2.35, Al61 2.61"}, "bader_charges_e": {"Ni55": -1.96, "Al61": 1.89, "Al63": 1.85, "Al65": 2.07, "Cl69": -0.77}, "work_function_eV": 5.2, "d_band_centres_from_the_fermi_level_eV": {"Ni55": -1.83}, "dipole_e_Å": -0.09}, {"state": "the path's start", "is": "a minimum", "energy_eV": 0.0, "lengths_Å": {"Al65–Cl69": 4.95, "Ni55–Cl69": 3.56, "Al61–Cl69": 2.61, "Al63–Cl69": 2.35}}, {"state": "saddle 1", "is": "a saddle", "energy_eV": 0.21, "lengths_Å": {"Al65–Cl69": 5.13, "Ni55–Cl69": 3.47, "Al61–Cl69": 2.45, "Al63–Cl69": 2.49}, "angles_deg": {"Ni55–Cl69–Al65": 64, "Al61–Cl69–Al65": 107, "Al63–Cl69–Al65": 46}, "imaginary_wavenumber_per_cm": 37, "bonded_neighbours_Å": {"Ni55": "Al45 2.35, Al47 2.36, Al61 2.43, Al62 2.45, Al60 2.47, Al63 2.47, Ni39 2.71, Ni34 2.72", "Al61": "Ni55 2.43, Ni53 2.44, Ni34 2.48, Ni40 2.50, Ni50 2.52, Ni56 2.60, Cl69 2.45, Al45 2.87, Al48 2.88, Al59 2.89, Al63 2.90", "Al63": "Ni49 2.44, Ni55 2.47, Ni52 2.51, Ni36 2.53, Ni34 2.53, Ni50 2.57, Cl69 2.49, Al57 2.82, Al47 2.88, Al61 2.90, Al42 2.95", "Al65": "Cl66 2.11, Cl67 2.21, Ni49 2.42, Ni51 2.42, Al64 2.76, Al57 2.79", "Cl69": "Ni50 2.35, Al61 2.45, Al63 2.49"}, "bader_charges_e": {"Ni55": -1.67, "Al61": 1.81, "Al63": 1.78, "Al65": 2.07, "Cl69": -0.77}, "work_function_eV": 5.24, "dipole_e_Å": -0.11, "other_bonds_since_the_reactants": "Ni54–Cl71 and Al61–Cl68 parted"}, {"state": "intermediate 1", "is": "a minimum", "energy_eV": 0.2, "lengths_Å": {"Al65–Cl69": 5.12, "Ni55–Cl69": 3.47, "Al61–Cl69": 2.47, "Al63–Cl69": 2.49}, "other_bonds_since_the_reactants": "Ni54–Cl68 and Ni55–Cl71 formed, and Ni54–Cl71 and Al61–Cl68 parted"}, {"state": "saddle 2", "is": "a saddle", "energy_eV": 0.25, "lengths_Å": {"Al65–Cl69": 5.19, "Ni55–Cl69": 3.42, "Al61–Cl69": 2.39, "Al63–Cl69": 2.55}, "angles_deg": {"Ni55–Cl69–Al65": 62, "Al61–Cl69–Al65": 107, "Al63–Cl69–Al65": 46}, "imaginary_wavenumber_per_cm": 41, "bonded_neighbours_Å": {"Ni55": "Al47 2.37, Al45 2.39, Al62 2.42, Al63 2.44, Al61 2.49, Al60 2.51, Cl71 2.38, Ni34 2.72, Ni39 2.75", "Al61": "Cl69 2.39, Ni34 2.46, Ni53 2.47, Ni40 2.48, Ni55 2.49, Ni50 2.50, Ni56 2.56, Al45 2.86, Al48 2.87, Al59 2.87, Al63 2.91", "Al63": "Ni55 2.44, Ni49 2.45, Ni52 2.49, Ni34 2.51, Ni36 2.53, Ni50 2.57, Cl69 2.55, Al57 2.82, Al47 2.89, Al61 2.91, Al42 2.95", "Al65": "Cl66 2.11, Cl67 2.21, Ni49 2.42, Ni51 2.42, Al64 2.76, Al57 2.81", "Cl69": "Ni50 2.39, Al61 2.39, Al63 2.55"}, "bader_charges_e": {"Ni55": -1.54, "Al61": 1.82, "Al63": 1.78, "Al65": 2.08, "Cl69": -0.77}, "work_function_eV": 5.24, "dipole_e_Å": -0.11, "other_bonds_since_the_reactants": "Ni54–Cl68 and Ni55–Cl71 formed, and Ni54–Cl71, Al61–Cl68 and Al62–Cl71 parted"}, {"state": "intermediate 2", "is": "a minimum", "energy_eV": 0.13, "lengths_Å": {"Al65–Cl69": 5.28, "Ni55–Cl69": 3.43, "Al61–Cl69": 2.34, "Al63–Cl69": 2.61}, "other_bonds_since_the_reactants": "Ni53–Cl71, Ni54–Cl68 and Ni55–Cl71 formed, and Ni54–Cl71, Al61–Cl68 and Al62–Cl71 parted"}, {"state": "saddle 3", "is": "a saddle", "energy_eV": 0.27, "lengths_Å": {"Al65–Cl69": 5.2, "Ni55–Cl69": 3.42, "Al61–Cl69": 2.35, "Al63–Cl69": 2.56}, "angles_deg": {"Ni55–Cl69–Al65": 62, "Al61–Cl69–Al65": 108, "Al63–Cl69–Al65": 46}, "imaginary_wavenumber_per_cm": 113, "bonded_neighbours_Å": {"Ni55": "Al47 2.34, Al62 2.40, Al45 2.40, Al63 2.43, Al60 2.53, Al61 2.56, Cl71 2.45, Ni34 2.72, Ni39 2.72", "Al61": "Cl69 2.35, Ni34 2.45, Ni53 2.45, Ni40 2.45, Ni50 2.47, Ni56 2.48, Ni55 2.56, Al48 2.84, Al59 2.89, Al45 2.89, Al63 2.90", "Al63": "Ni55 2.43, Ni49 2.44, Ni52 2.49, Ni34 2.51, Ni36 2.52, Ni50 2.57, Cl69 2.56, Al57 2.82, Al47 2.89, Al61 2.90, Al42 2.96", "Al65": "Cl66 2.11, Cl67 2.20, Ni49 2.41, Ni51 2.42, Al64 2.78, Al57 2.82", "Cl69": "Al61 2.35, Al63 2.56, Ni50 2.44"}, "bader_charges_e": {"Ni55": -1.56, "Al61": 1.89, "Al63": 1.78, "Al65": 2.08, "Cl69": -0.78}, "work_function_eV": 5.19, "dipole_e_Å": -0.08, "other_bonds_since_the_reactants": "Ni53–Cl71, Ni54–Cl68, Ni55–Cl71 and Al62–Cl68 formed, and Ni54–Cl71, Al61–Cl68 and Al62–Cl71 parted"}, {"state": "intermediate 3", "is": "a minimum", "energy_eV": 0.15, "lengths_Å": {"Al65–Cl69": 5.16, "Ni55–Cl69": 3.4, "Al61–Cl69": 2.36, "Al63–Cl69": 2.53}, "other_bonds_since_the_reactants": "Ni53–Cl71, Ni54–Cl68, Ni55–Cl71 and Al62–Cl68 formed, and Ni54–Cl71, Al59–Cl68, Al61–Cl68 and Al62–Cl71 parted"}, {"state": "saddle 4", "is": "a saddle", "energy_eV": 0.17, "lengths_Å": {"Al65–Cl69": 5.17, "Ni55–Cl69": 3.4, "Al61–Cl69": 2.37, "Al63–Cl69": 2.51}, "angles_deg": {"Ni55–Cl69–Al65": 63, "Al61–Cl69–Al65": 110, "Al63–Cl69–Al65": 47}, "imaginary_wavenumber_per_cm": 29, "bonded_neighbours_Å": {"Ni55": "Al47 2.35, Al45 2.39, Al62 2.40, Al63 2.44, Al60 2.53, Al61 2.55, Cl71 2.42, Ni34 2.70, Ni39 2.71", "Al61": "Cl69 2.37, Ni56 2.46, Ni53 2.46, Ni50 2.46, Ni34 2.46, Ni40 2.47, Ni55 2.55, Al48 2.84, Al59 2.87, Al63 2.91, Al45 2.93", "Al63": "Ni55 2.44, Ni49 2.45, Ni52 2.50, Ni36 2.51, Ni34 2.51, Ni50 2.59, Cl69 2.51, Al57 2.85, Al47 2.88, Al61 2.91, Al42 2.95", "Al65": "Cl67 2.14, Cl66 2.14, Ni49 2.42, Ni51 2.43, Al64 2.81, Al57 2.81", "Cl69": "Al61 2.37, Al63 2.51, Ni50 2.44"}, "bader_charges_e": {"Ni55": -1.59, "Al61": 1.89, "Al63": 1.79, "Al65": 2.11, "Cl69": -0.78}, "work_function_eV": 5.22, "dipole_e_Å": -0.1, "other_bonds_since_the_reactants": "Ni53–Cl71, Ni54–Cl68, Ni55–Cl71 and Al62–Cl68 formed, and Ni54–Cl71, Al59–Cl68, Al61–Cl68 and Al62–Cl71 parted"}, {"state": "intermediate 4", "is": "a minimum", "energy_eV": 0.15, "lengths_Å": {"Al65–Cl69": 5.17, "Ni55–Cl69": 3.39, "Al61–Cl69": 2.38, "Al63–Cl69": 2.5}, "other_bonds_since_the_reactants": "Ni53–Cl71, Ni54–Cl68, Ni55–Cl71, Al57–Cl66 and Al62–Cl68 formed, and Ni54–Cl71, Al59–Cl68, Al61–Cl68, Al62–Cl71 and Al64–Cl67 parted"}, {"state": "saddle 5", "is": "a saddle", "energy_eV": 0.22, "lengths_Å": {"Al65–Cl69": 4.69, "Ni55–Cl69": 3.01, "Al61–Cl69": 2.4, "Al63–Cl69": 2.4}, "angles_deg": {"Ni55–Cl69–Al65": 72, "Al61–Cl69–Al65": 122, "Al63–Cl69–Al65": 55}, "imaginary_wavenumber_per_cm": 35, "bonded_neighbours_Å": {"Ni55": "Al47 2.33, Al45 2.36, Al62 2.38, Al63 2.44, Al60 2.53, Al61 2.59, Ni39 2.69, Ni34 2.71", "Al61": "Cl69 2.40, Ni56 2.43, Ni50 2.47, Ni53 2.48, Ni34 2.49, Ni40 2.53, Ni55 2.59, Al63 2.85, Al48 2.89, Al59 2.90, Al45 3.01", "Al63": "Cl69 2.40, Ni55 2.44, Ni49 2.45, Ni52 2.48, Ni34 2.51, Ni36 2.51, Ni50 2.61, Al57 2.85, Al61 2.85, Al47 2.88, Al42 3.03", "Al65": "Cl67 2.11, Cl66 2.21, Ni49 2.40, Ni51 2.42, Al57 2.77, Al64 2.82", "Cl69": "Al61 2.40, Al63 2.40"}, "bader_charges_e": {"Ni55": -1.59, "Al61": 1.86, "Al63": 1.85, "Al65": 2.09, "Cl69": -0.82}, "work_function_eV": 5.2, "dipole_e_Å": -0.09, "other_bonds_since_the_reactants": "Ni53–Cl71, Ni54–Cl68, Al57–Cl66 and Al62–Cl68 formed, and Ni50–Cl69, Ni54–Cl71, Al59–Cl68, Al60–Cl70, Al61–Cl68, Al62–Cl71 and Al64–Cl67 parted"}, {"state": "intermediate 5", "is": "a minimum", "energy_eV": 0.2, "lengths_Å": {"Al65–Cl69": 4.48, "Ni55–Cl69": 2.54, "Al61–Cl69": 2.44, "Al63–Cl69": 2.4}, "other_bonds_since_the_reactants": "Ni50–Cl70, Ni53–Cl71, Ni54–Cl68, Al57–Cl66 and Al62–Cl68 formed, and Ni50–Cl69, Ni54–Cl71, Al59–Cl68, Al60–Cl70, Al61–Cl68, Al62–Cl71 and Al64–Cl67 parted"}, {"state": "saddle 6", "is": "a saddle", "energy_eV": 0.4, "lengths_Å": {"Al65–Cl69": 3.07, "Ni55–Cl69": 3.27, "Al61–Cl69": 3.72, "Al63–Cl69": 2.23}, "angles_deg": {"Ni55–Cl69–Al65": 93, "Al61–Cl69–Al65": 129, "Al63–Cl69–Al65": 83}, "imaginary_wavenumber_per_cm": 94, "bonded_neighbours_Å": {"Ni55": "Al45 2.35, Al47 2.42, Al62 2.45, Al63 2.47, Al61 2.51, Al60 2.53, Cl71 2.46, Ni34 2.71, Ni53 2.73, Ni39 2.75", "Al61": "Ni56 2.40, Ni50 2.42, Ni34 2.45, Ni40 2.48, Ni53 2.49, Ni55 2.51, Al48 2.80, Al59 2.83, Al63 2.91, Al45 2.96", "Al63": "Cl69 2.23, Ni55 2.47, Ni49 2.49, Ni52 2.54, Ni36 2.59, Ni50 2.59, Ni34 2.60, Al57 2.89, Al61 2.91, Al47 2.93, Al42 3.16", "Al65": "Cl67 2.10, Cl66 2.21, Ni49 2.33, Ni51 2.64, Al57 2.79, Al64 2.92", "Cl69": "Al63 2.23"}, "bader_charges_e": {"Ni55": -1.51, "Al61": 1.63, "Al63": 1.9, "Al65": 2.11, "Cl69": -0.8}, "work_function_eV": 5.29, "dipole_e_Å": -0.13, "other_bonds_since_the_reactants": "Ni50–Cl70, Ni53–Cl71, Ni54–Cl68, Ni55–Cl71, Al57–Cl66 and Al62–Cl68 formed, and Ni50–Cl69, Ni54–Cl71, Al59–Cl68, Al60–Cl70, Al61–Cl68, Al62–Cl71 and Al64–Cl67 parted"}, {"state": "the path's end", "is": "a minimum", "energy_eV": 0.12, "lengths_Å": {"Al65–Cl69": 2.27, "Ni55–Cl69": 3.44, "Al61–Cl69": 3.82, "Al63–Cl69": 2.47}, "bonded_neighbours_Å": {"Ni55": "Al45 2.36, Al47 2.42, Al63 2.44, Al62 2.46, Al61 2.51, Al60 2.54, Cl71 2.43, Ni34 2.73, Ni39 2.75, Ni53 2.75", "Al61": "Ni56 2.40, Ni50 2.42, Ni34 2.46, Ni40 2.48, Ni53 2.50, Ni55 2.51, Al48 2.80, Al59 2.81, Al63 2.87, Al45 2.96", "Al63": "Ni55 2.44, Ni49 2.46, Ni52 2.51, Ni36 2.57, Ni50 2.57, Ni34 2.57, Cl69 2.47, Al61 2.87, Al57 2.90, Al47 2.91, Al65 3.06, Al42 3.10", "Al65": "Cl67 2.11, Cl66 2.27, Cl69 2.27, Ni49 2.32, Al57 2.93, Al63 3.06", "Cl69": "Al65 2.27, Al63 2.47"}, "bader_charges_e": {"Ni55": -1.52, "Al61": 1.61, "Al63": 1.82, "Al65": 2.3, "Cl69": -0.86}, "work_function_eV": 5.23, "dipole_e_Å": -0.1, "other_bonds_since_the_reactants": "Ni50–Cl70, Ni53–Cl71, Ni54–Cl68, Ni55–Cl71, Al57–Cl66, Al62–Cl68 and Al63–Al65 formed, and Ni50–Cl69, Ni51–Al65, Ni54–Cl71, Al59–Cl68, Al60–Cl70, Al61–Cl68, Al62–Cl71, Al64–Al65 and 1 more parted"}, {"state": "the surface after the step", "is": "a minimum", "bonded_neighbours_Å": {"Ni55": "Al45 2.37, Al47 2.40, Al63 2.41, Al60 2.43, Al62 2.43, Al61 2.44, Ni53 2.78", "Al61": "Ni53 2.42, Ni55 2.44, Ni50 2.48, Ni56 2.50, Ni40 2.52, Ni34 2.53, Al63 2.82, Al59 2.84, Al48 2.89, Al45 2.90", "Al63": "Ni55 2.41, Ni49 2.42, Ni50 2.42, Ni36 2.46, Ni34 2.46, Ni52 2.56, Al47 2.79, Al61 2.82, Al57 2.91, Al42 2.93"}, "bader_charges_e": {"Ni55": -1.93, "Al61": 1.6, "Al63": 1.64}, "work_function_eV": 4.83, "dipole_e_Å": 0.1}, {"state": "the leaving gas", "is": "a molecule of AlCl₃", "lengths_Å": {"Al65–Cl69": 2.07}, "bonded_neighbours_Å": {"Al65": "Cl66 2.07, Cl69 2.07, Cl67 2.07", "Cl69": "Al65 2.07"}, "bader_charges_e": {"Al65": 2.44, "Cl69": -0.81}, "homo_lumo_gap_eV": {"r²SCAN+rVV10": 6.52}}]}, "structures": {"about": "Positions in Å of the reacting groups and the atoms that hold them, with the vacuum along +z. The minima and saddles are r²SCAN+rVV10's. The slab is periodic in its plane, so two bonded atoms may be printed a cell apart.", "the path's start": "Ni49 2.94 4.06 11.97; Ni50 0.00 8.10 11.91; Ni51 5.64 4.06 11.97; Ni55 -0.03 4.05 11.84; Al57 4.29 6.12 12.07; Al61 -1.43 6.01 12.13; Al63 1.47 5.98 12.16; Al64 4.29 1.96 12.21; Al65 4.29 4.08 13.98; Cl66 4.29 5.56 15.49; Cl67 4.29 2.05 14.83; Cl69 0.23 6.92 13.93", "saddle 1": "Ni49 2.96 4.08 11.94; Ni50 -0.01 8.10 11.91; Ni51 5.64 4.05 11.96; Ni55 -0.02 4.05 11.87; Al57 4.29 6.12 12.05; Al61 -1.43 6.02 12.07; Al63 1.47 6.01 12.13; Al64 4.27 1.96 12.22; Al65 4.28 4.09 13.97; Cl66 4.29 5.53 15.51; Cl67 4.25 2.04 14.80; Cl69 -0.04 6.86 13.91", "saddle 2": "Ni49 2.95 4.06 11.95; Ni50 -0.04 8.08 11.91; Ni51 5.63 4.05 11.97; Ni55 0.03 4.03 11.92; Al57 4.28 6.12 12.05; Al61 -1.45 6.02 12.05; Al63 1.46 6.00 12.13; Al64 4.26 1.95 12.21; Al65 4.26 4.08 13.97; Cl66 4.26 5.52 15.52; Cl67 4.26 2.03 14.80; Cl69 -0.16 6.80 13.92", "saddle 3": "Ni49 2.93 4.07 11.97; Ni50 -0.02 8.10 11.90; Ni51 5.61 4.09 11.98; Ni55 0.07 4.03 11.89; Al57 4.27 6.14 12.07; Al61 -1.44 6.09 12.05; Al63 1.46 6.01 12.13; Al64 4.28 1.97 12.18; Al65 4.26 4.08 13.99; Cl66 4.21 5.49 15.55; Cl67 4.30 2.02 14.78; Cl69 -0.20 6.77 13.93", "saddle 4": "Ni49 2.96 4.08 11.96; Ni50 -0.04 8.11 11.91; Ni51 5.61 4.07 11.97; Ni55 0.03 4.04 11.88; Al57 4.30 6.15 12.14; Al61 -1.46 6.11 12.07; Al63 1.45 6.01 12.14; Al64 4.29 1.99 12.07; Al65 4.27 4.04 13.99; Cl66 4.23 5.81 15.20; Cl67 4.34 2.24 15.14; Cl69 -0.14 6.75 13.93", "saddle 5": "Ni49 2.94 4.05 11.94; Ni50 0.00 8.14 11.88; Ni51 5.59 4.08 11.95; Ni55 0.02 4.00 11.86; Al57 4.28 6.18 12.22; Al61 -1.41 6.14 12.16; Al63 1.44 5.98 12.16; Al64 4.28 1.99 12.01; Al65 4.24 4.02 13.96; Cl66 4.22 6.05 14.82; Cl67 4.28 2.56 15.49; Cl69 0.00 6.02 14.09", "saddle 6": "Ni49 3.01 4.03 11.90; Ni50 0.02 8.07 11.96; Ni51 5.61 4.06 11.94; Ni55 -0.10 4.04 11.93; Al57 4.31 6.18 12.19; Al61 -1.45 6.15 12.07; Al63 1.44 5.92 12.30; Al64 4.29 1.98 12.04; Al65 3.98 4.10 14.02; Cl66 4.62 6.09 14.73; Cl67 4.02 2.68 15.57; Cl69 1.30 5.50 14.49", "the path's end": "Ni49 2.95 4.04 11.93; Ni50 0.01 8.08 11.97; Ni51 5.68 4.06 11.89; Ni55 -0.09 4.04 11.93; Al57 4.31 6.11 12.23; Al61 -1.45 6.14 12.07; Al63 1.41 5.94 12.25; Al64 4.29 2.04 12.08; Al65 3.11 4.33 14.22; Cl66 4.57 6.00 14.66; Cl67 3.39 2.84 15.70; Cl69 1.26 5.58 14.69"}, "run_times": ["search for an adatom's site with the learned potential PET-MAD and D3(BJ), 2 runs (71 atoms): 572 to 647 s each on 16 vCPUs (AMD EPYC).", "r²SCAN+rVV10 relaxation, with the learned potential PET-MAD choosing the steps, 17 runs (67 to 71 atoms): 57 to 145 s each on 16 vCPUs (AMD EPYC, AMD EPYC 9755, Intel Xeon, Intel Xeon 6975P-C).", "r²SCAN+rVV10 single point, with a search for lower electronic states, 31 runs (67 to 71 atoms): 240 to 752 s each on 16 vCPUs (AMD EPYC, AMD EPYC 9755, Intel Xeon).", "r²SCAN+rVV10 relaxations of a molecule in the DFT code, from several shapes and spins (4 atoms): 47 s on 8 vCPUs (AMD EPYC).", "starts for a second search with the learned potential PET-MAD and D3(BJ), 2 runs (71 atoms): 255 to 461 s each on 8 vCPUs (AMD EPYC, Intel Xeon).", "searches for saddles and their ends with a learned potential, and not DFT, 7 runs (71 atoms): 12 to 86 s each on one shared H100.", "single points on a second search's paths with the learned potential PET-MAD and D3(BJ), 2 runs (71 atoms): 90 to 154 s each on 4 vCPUs (AMD EPYC).", "search for the step's paths with the learned potential PET-MAD and D3(BJ), 2 runs (71 atoms): 605 to 1,434 s each on 16 vCPUs (AMD EPYC).", "r²SCAN+rVV10 search for saddles and their ends in the DFT code, with the learned potential PET-MAD choosing the steps, 2 runs (71 atoms): 1,965 to 4,908 s each on 16 vCPUs (AMD EPYC, AMD EPYC 9755).", "relaxations with the learned potential PET-MAD and D3(BJ) (67 atoms): 480 s on 8 vCPUs (AMD EPYC).", "r²SCAN+rVV10 relaxation of a molecule in the DFT code, with the learned potential PET-MAD choosing the steps, 2 runs (4 atoms): 24 to 40 s each on 8 vCPUs (AMD EPYC).", "r²SCAN+rVV10 single point of a molecule in the DFT code, with a search for lower electronic states, 2 runs (4 atoms): 27 to 38 s each on 8 vCPUs (AMD EPYC).", "rev-vdW-DF2 single point of a molecule in the DFT code, with a search for lower electronic states (4 atoms): 20 s on 8 vCPUs (Intel Xeon).", "RPBE single point of a molecule in the DFT code, with a search for lower electronic states (4 atoms): 19 s on 8 vCPUs (AMD EPYC).", "rev-vdW-DF2 single point, with a search for lower electronic states, 2 runs (71 atoms): 304 to 357 s each on 16 vCPUs (AMD EPYC 9755).", "RPBE single point, with a search for lower electronic states, 2 runs (71 atoms): 310 to 325 s each on 16 vCPUs (AMD EPYC 9755).", "rev-vdW-DF2 single points on 3 structures in the DFT code, with a search for lower electronic states (71 atoms): 799 s on 16 vCPUs (AMD EPYC).", "RPBE single points on 3 structures in the DFT code, with a search for lower electronic states (71 atoms): 569 s on 16 vCPUs (Intel Xeon).", "r²SCAN+rVV10 force constants by finite differences in the DFT code, 7 runs (67 to 71 atoms): 508 to 1,740 s each on 16 vCPUs (AMD EPYC, AMD EPYC 9755, Intel Xeon).", "r²SCAN+rVV10 force constants by finite differences in the DFT code (4 atoms): 110 s on 8 vCPUs (AMD EPYC).", "relaxations with a learned potential, and not DFT (71 atoms): 1 s on one shared H100.", "r²SCAN+rVV10 rough relaxation of a proposed saddle across its mode in the DFT code, with the learned potential PET-MAD choosing the steps, 4 runs (71 atoms): 93 to 107 s each on 16 vCPUs (AMD EPYC 9755).", "r²SCAN+rVV10 rough relaxation of a proposed minimum in the DFT code, with the learned potential PET-MAD choosing the steps, 4 runs (71 atoms): 77 to 235 s each on 16 vCPUs (AMD EPYC 9755, Intel Xeon 6975P-C).", "rev-vdW-DF2 single points on 8 structures in the DFT code, with a search for lower electronic states (71 atoms): 2,690 s on 16 vCPUs (AMD EPYC 9755).", "RPBE single points on 8 structures in the DFT code, with a search for lower electronic states (71 atoms): 1,677 s on 16 vCPUs (AMD EPYC 9755)."]}